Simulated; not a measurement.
{"formula": "Y2CoNiC", "space_group": "P4/mmm", "property": "magnetocrystalline anisotropy and orbital moments", "method": {"name": "r²SCAN with spin–orbit coupling, in the projected form, by second variation, summed by tetrahedra", "program": "dft", "known_error": "On 20 ferromagnetic metals in our tests, given their measured structures and orders, it had the measured easy direction for 16 and the anisotropy constant within a factor of two for 10, but another order can reverse its sign. r²SCAN has no unique form for spins that can tilt. On 60 random magnets with small cells, in the DFT code but with smearing, older PAW data and coarser k-meshes, the spin–orbit part in its multicollinear form, which we trust less, differed from the projected form's by a median of 21%, and had the other sign for 6. In the projected form, second variation came within 10% of self-consistent runs for 56 of the 58 of those that had both."}, "notes": ["In the calculated order, spins are opposed in all of the Co–Co pairs at 3.56 Å and in none at 4.91 Å. The real crystal's pattern can be another.", "The anisotropy is for 0 K, and includes the dipolar energy. We haven't tested the orbital moments against measurements.", "The remaining notes are on the crystal's structure and ground state.", "r²SCAN puts the magnetic metals Cr, Fe and Co too low in energy beside many of their compounds, so one that has been made can seem unstable, most of all where that element is among its competing phases.", "r²SCAN can give a metal moments that are too large, or that the real one lacks, and can choose the wrong order."], "structure": {"cell": {"a": 4.914, "c": 3.563}, "sites": [["Y", "2e", 0, 0.5, 0.5], ["Co", "1a", 0, 0, 0], ["Ni", "1c", 0.5, 0.5, 0], ["C", "1b", 0, 0, 0.5]], "relaxed_in": "r²SCAN", "starting_structure": "a calculated one from the Alexandria database"}, "values": {"anisotropy_constant_MJ_per_m3": -0.11, "anisotropy_energy_meV_per_magnetic_atom": -0.057, "easy_plane_at_right_angles_to": "c", "direction_is_clear_of_the_k_point_error": true, "orbital_moments_μB": {"spins along c": {"Co": 0.043, "Ni": 0.03}, "spins along a": {"Co": 0.04, "Ni": 0.026}}}, "ground_state": {"method": "r²SCAN", "program": "dft", "energy_above_hull_meV_per_atom": 85, "magnetic_order": "antiferromagnetic"}, "notes_on_the_results": {"notes": ["Spin–orbit coupling is added to the collinear state by second variation. In r²SCAN the spin moments within atomic spheres are Co ±0.95, Ni ±0.28 μB.", "The spins lie in the plane at right angles to c. Along c they cost 0.057 meV per magnetic atom more, so K = −0.106 MJ/m³, to within about 0.006 from the k-points and how they are summed.", "In meV per magnetic atom, the energy along a less that along c is made of −0.055 from spin–orbit coupling in second variation with smearing, +0.001 from removing the smearing and −0.003 from the dipolar fields between the atoms (without a sample's shape). Half the change in each element's spin–orbit energy is Y +0.011, Co −0.059, Ni −0.005, C −0.004. That splits what two elements cause together equally between them, and would add up to the first part if second order were exact.", "Orbital moments are means over a site's atoms, projected on orthogonalised (Löwdin) atomic orbitals, in second variation, and positive where parallel to the atom's spin.", "The dipolar part is summed over the spin density of the run without spin–orbit coupling. It leaves out each atom's field on itself, taking an atom to be all the points that lie nearest to it. With touching spheres as the atoms, it would be −0.005 meV per magnetic atom, in place of −0.003.", "In its projected form, r²SCAN sees the spin density only along the direction that is being tested, so a tilt of the spins away from that direction has no exchange field.", "The finest k-mesh has 1,728 points. The directions' energies are summed on it by tetrahedra, which have no smearing but converge more slowly with the k-mesh. The density, the spin and orbital moments and the elements' shares have a Gaussian smearing of 0.1 eV. The PAW data and the cutoff, of 561 eV, are the defaults of the DFT code."]}, "run_times": {"this_property": ["r²SCAN single point (10 atoms, 216 k-points, spin-polarised): 61 s on 4 vCPUs (Intel Xeon).", "NumPy and SciPy, dipolar sum over the spin density: 13 s on 4 vCPUs (Intel Xeon).", "r²SCAN single point with force-theorem magnetic anisotropy, continued from the converged state (10 atoms, 216 k-points, 1,728-point k-mesh for the non-self-consistent bands, spin-polarised): 5.4 min on 4 vCPUs (Intel Xeon).", "Together these used 27 vCPU-minutes."]}}